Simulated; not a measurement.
{"formula": "C9H6O3W", "space_group": "P2_1/m", "property": "relaxed structure and formation energy", "method": {"name": "r²SCAN+rVV10", "program": "dft", "known_error": "On molecular and organic crystals with hydrogen in our tests, none with a Hubbard U, it put 14 formation energies 0.1 eV per atom below their measured enthalpies, and made volumes 5% too small, on average. Its competing phases and elements may have used any of our builds. Put on one zero, their energies agreed within 0.13 meV per atom in nine of ten, but about one magnetic run in fifty ended in another state."}, "notes": ["The values with spin–orbit coupling rest on a further run, with no atom moved. All the others leave it out.", "The hull is built from a list of measured and predicted phases of these elements, in the same method. Most of those were relaxed by a learned potential and then loosely by DFT, which in a few left the potential's cell as it was.", "In our tests the cohesive energies of 22 transition metals missed by 0.4 eV per atom on average, and a compound carries its elements' errors in proportion.", "The formation energy leaves out zero-point energy, which matters with so much hydrogen.", "The cohesive energy is relative to free atoms, and not to free molecules.", "An organic compound can lie far above the hull and still keep, since its bonds change only over high barriers.", "The groups are judged by their atoms' distances, and leave out bonds to metals.", "A label such as H1 counts that element's sites, in the structure's order.", "The formation energy is relative to bcc W, H₂ molecules, graphite and O₂ molecules.", "Our list of phases has no other structure of this formula, so none was compared.", "In a crystal of molecules, the gap in r²SCAN+rVV10 was typically 35 to 45% narrower than by G₀W₀ in our tests."], "structure": {"cell": {"a": 5.887, "b": 10.88, "c": 6.633, "beta": 99.57}, "sites": [["W", "2e", 0.1691, 0.25, 0.4793], ["H", "4f", 0.0957, 0.0203, 0.7468], ["H", "4f", 0.2659, 0.6355, 0.3818], ["H", "4f", 0.4564, 0.136, 0.8805], ["C", "2e", 0.9343, 0.25, 0.2345], ["C", "4f", 0.109, 0.6846, 0.3237], ["C", "4f", 0.0943, 0.1198, 0.7495], ["C", "4f", 0.2999, 0.1855, 0.824], ["C", "4f", 0.3408, 0.1286, 0.3491], ["O", "2e", 0.7833, 0.25, 0.0972], ["O", "4f", 0.4455, 0.0563, 0.2728]], "relaxed_in": "r²SCAN+rVV10", "before_relaxation": {"source": "a measured one from the Crystallography Open Database", "space_group": "P2_1/m", "cell": {"a": 6.112, "b": 11.047, "c": 6.749, "beta": 101.23}, "sites": [["W", "2e", 0.167, 0.25, 0.4693], ["H", "4f", 0.094, 0.048, 0.726], ["H", "4f", 0.251, 0.643, 0.386], ["H", "4f", 0.422, 0.129, 0.857], ["C", "2e", 0.9358, 0.25, 0.224], ["C", "4f", 0.0933, 0.686, 0.3376], ["C", "4f", 0.105, 0.122, 0.734], ["C", "4f", 0.3061, 0.1875, 0.8071], ["C", "4f", 0.3287, 0.1302, 0.3421], ["O", "2e", 0.7938, 0.25, 0.0854], ["O", "4f", 0.4267, 0.0592, 0.2661]]}}, "values": {"formation_energy_eV_per_atom": -0.244, "energy_above_hull_meV_per_atom": 350, "cohesive_energy_eV_per_atom": 5.53, "band_gap_eV": 2.89, "gap_is_direct": false, "least_direct_gap_eV": 2.96, "density_g_per_cm3": 2.74, "volume_Å3_per_atom": 11.02, "magnetic_order": "none", "formation_energy_with_spin_orbit_eV_per_atom": -0.239, "band_gap_with_spin_orbit_eV": 2.84, "least_direct_gap_with_spin_orbit_eV": 2.86, "covalent_groups_of_non_metals_per_formula_unit": {"C6H6": 1, "CO": 3}, "dimensions_of_bonding": 0, "is_polar": false, "nearest_neighbours_Å": {"H–C": 1.08, "C–O": 1.16, "W–C": 1.95}, "neighbours": {"W": "9 C (3 at 1.95 and 6 at 2.37 to 2.39 Å)", "H1, H2 and H3": "1 C at 1.08 Å", "C1 and C5": "1 O at 1.16 to 1.17 Å and 1 W at 1.95 Å (O–C–W 175 to 179°)", "C2, C3 and C4": "1 H at 1.08 Å, 2 C at 1.40 to 1.42 Å (C–C–C 120°) and 1 W at 2.37 to 2.39 Å", "O1 and O2": "1 C at 1.16 to 1.17 Å"}, "lowest_mixture_of_other_formulas": [{"formula": "C", "share_of_atoms": 0.401}, {"formula": "CH4", "space_group": "I-43m", "share_of_atoms": 0.364, "formation_energy_eV_per_atom": -0.258, "structure_is_from": "the Materials Project"}, {"formula": "W17O47", "space_group": "P2/m", "share_of_atoms": 0.198, "formation_energy_eV_per_atom": -2.324, "structure_is_from": "the Materials Project"}, {"formula": "H2O", "space_group": "R-3", "share_of_atoms": 0.037, "formation_energy_eV_per_atom": -1.067, "structure_is_from": "the Materials Project"}], "energy_above_that_mixture_meV_per_atom": 350}, "measured": ["Measured at 208 K: a = 6.112 Å, b = 11.047 Å, c = 6.749 Å and β = 101.23° (Oh et al., Acta Crystallographica C, 1998; COD 2007227). The relaxed volume is 6.3% smaller. In the measured cell, the relaxed fractional coordinates put every atom but H within 0.15 Å of its measured place, and every H within 0.34 Å. A measured place of H is often rough, above all where it was found with X-rays, which hardly see H and put it too near the atom that it is bonded to.", "Measured: volume 11.76 Å³/atom (208 K, diffraction)."], "notes_on_the_results": {"notes": ["DFT reaches this structure both by itself and after a learned potential has taken the relaxation's first steps. No distortion of lower symmetry was looked for, except any that an order of spins or orbitals brings, so the crystal may be unstable against one.", "Its volume ends 6% smaller than in the measured structure from which it began. The calculation leaves out thermal and zero-point expansion.", "The strongest bonds, judged by their lengths, form separate WH₆C₉O₃ groups, and the shortest contact between those is H–O at 2.44 Å. Between atoms other than H it is C–O at 3.05 Å.", "No moments survive from a start with parallel spins.", "The band gap is indirect, from the zone-boundary point k = (0, 0, 0.5) to the zone-boundary point k = (0.5, 0, 0). The least direct gap lies at the zone-boundary point k = (0.5, 0, 0). Here k is in the reciprocal axes of the conventional cell."]}, "run_times": {"relaxation_and_ground_state": ["The learned potential PET-MAD, first guess at the structure, which DFT may not use (38 atoms): 27 s on 4 vCPUs (AMD EPYC).", "r²SCAN+rVV10 single point, 2 runs (38 atoms, 24 k-points, spin-polarised): 13 to 14 s each on 16 vCPUs (Intel Xeon).", "r²SCAN+rVV10 single point (38 atoms, 20 k-points): 32 s on 4 vCPUs (Intel Xeon).", "r²SCAN+rVV10 relaxation, 4 runs (38 atoms): from 13 s (20 k-points, 5 steps) to 20 s (20 k-points, 10 steps) on 16 vCPUs (Intel Xeon), summing to 68 s.", "r²SCAN+rVV10 single point with band energies, 3 runs (38 atoms, 36 k-points): from 11 s (bands at 31 k-points) to 20 s (bands at 79 k-points) on 16 vCPUs, summing to 45 s.", "r²SCAN+rVV10+SOC single point with band energies (38 atoms, 20 k-points, bands at 14 k-points): 27 s on 16 vCPUs (Intel Xeon).", "Together these used 48 vCPU-minutes."]}}